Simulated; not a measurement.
{"step": "Al(C2H5)2(CH3O)* → Al(C2H5)2* + CH3O*", "face": "Al₃Ta(110)", "about": "Part of a network of reactions for the thermal atomic layer deposition of Al3Ta on itself. The slab was cut from the crystal at rev-vdW-DF2's lattice (a = 3.846, c = 8.550 Å), and is 8.1 Å thick, with its lowest 57% of atoms held and Al outermost. In rev-vdW-DF2 it had the lowest surface energy of 23 endings of 9 low-index faces that aren't polar, each in its smallest cell, at chemical potentials midway between those of the film's equilibria with its two neighbouring solids. In rev-vdW-DF2's tests of this slab with Cl, CO and an adatom, a finer k-mesh than the energies' moved an energy of adsorption by up to 0.01 eV (0.7%), a wider cell (where the site was the same) by 0.01 eV (0.6%), and more held layers by 0.04 eV (2.3%), where the percentages are of those energies' mean size.", "method": "Plane-wave PAW DFT in our DFT code. rev-vdW-DF2 made the structures and vibrations, from starts that learned potentials proposed, and r²SCAN+rVV10, optB88-vdW and RPBE are single points on those structures. optB88-vdW is close kin to rev-vdW-DF2, so their agreement shows little, and RPBE has no dispersion, so it binds large fragments too weakly. A star marks what is adsorbed. Each fragment is alone in its cell on a clean face, where a film that grows is crowded and rough. Energies are electronic, with no zero-point energy unless they say so. The slab is Al66Ta18, with its lowest 48 atoms held, in a cell of 1.40 nm² by 27.5 Å, with a dipole correction. Its k-mesh is 2×2 shifted for structures and 3×3 for energies, which are extrapolated from a Gaussian smearing of 0.2 eV. Each energy had a search for lower electronic states. rev-vdW-DF2's also tested for a magnet, and the other methods have spin only where it found one. Wavenumbers are with the slab held still, so by the reduced mass the stretch of a bond to one of its atoms is too low, by up to about half where that atom is much the lighter. Reactants and products are each at their lowest found, and apart, from runs that aren't among those timed here. Free molecules and solids were relaxed in rev-vdW-DF2 too, in cells and meshes of their own, and each method has one cutoff for them and the slab. Atoms count as bonded within 1.22 times the sum of their covalent radii plus 0.1 Å, and hollows of different stacking aren't told apart.", "search": "The learned potential PET-MAD began 18 scans and 40 guesses with the bonds half made, and refined the lowest, which it also tried at 24 other places. Another learned potential climbed from 32 copies of the lowest tops. DFT tried 2 of the lowest paths, and a lower one may exist. Moves between sites and conformers are taken to be faster than the step. One calculator jumped between all these structures, which is the likely cause of any warning on its trajectory's energy.", "known_errors": ["Against 15 barriers of small molecules on Ru, Rh, Ir and NiAl, derived from measurements (three are those of functionals that match molecular beams, one of them RPBE), the mean absolute error was 0.41 eV (46% of the mean size) in rev-vdW-DF2, 0.50 (55%) in r²SCAN+rVV10, 0.35 (39%) in optB88-vdW and 0.16 (18%) in RPBE. On average rev-vdW-DF2 put the 7 from the gas 0.56 eV (77%) too low, the 5 splittings on the surface 0.29 eV (31%) too low and the 3 recombinations 0.28 eV (22%) too high. In rev-vdW-DF2, 29 differences between them of over 0.2 eV (0.87 on average) were 58% off, and 86% had the right sign. So rev-vdW-DF2 missed our pass mark (0.2 eV and 25%, with differences under 50% off and 85% right in sign). RPBE met it. Trends between faces are barely tested. No measured case had a halogen, a precursor or a large ligand, or was on Mo or a silicide.", "In all 26 whole reactions that were checked against tabulated enthalpies (of metal halides, carbonyls and RuO₄), all four methods put the way from the gaseous precursor to the film too far uphill, by a mean 1.6 to 1.9 eV a molecule (47% to 57% of the mean size). Their spread doesn't show this error, and how it's shared among the steps is unknown.", "A random 162 steps were searched again on PET-MAD alone, about three times as hard and from another seed. In rev-vdW-DF2 its top was over 0.1 eV lower (about 14% of a typical barrier) in 24, and that much higher in 11. Only 10 of the lower ones were converged saddles that lead to the products, and those were at most 0.5 eV lower.", "As a test of the program alone, VASP made r²SCAN+rVV10 single points on the same structures for 1099 steps of smaller fragments without spin. Its barriers differed from our DFT code's by a mean 0.004 eV (0.6% of their mean size), and by at most 0.03."], "outcome": "The top is a saddle that was converged on DFT's forces, with a negative curvature along its mode. DFT relaxations from its two sides gave the structures before and after it. Those could stop at 0.05 eV/Å, so either may be a shelf and no true minimum.", "top_above_the_reactants_eV": {"rev-vdW-DF2": 0.43, "r²SCAN+rVV10": 0.51, "optB88-vdW": 0.45, "RPBE": 0.44, "range": "0.08 eV, 17% of their mean size (0.08 eV without RPBE)"}, "top_above_the_free_molecule_eV": {"rev-vdW-DF2": -1.71, "r²SCAN+rVV10": -1.87, "optB88-vdW": -1.71, "RPBE": -0.4, "range": "1.47 eV, 103% of their mean size (0.16 eV without RPBE)", "signs": "agree"}, "reaction_energy_eV": {"rev-vdW-DF2": 0.56, "r²SCAN+rVV10": 0.68, "optB88-vdW": 0.57, "RPBE": 0.36, "range": "0.32 eV, 59% of their mean size (0.12 eV without RPBE)", "signs": "agree"}, "rates": {"about": "By transition-state theory, at kT/h over the highest in free energy of the top and the two sides, with no tunnelling, diffusion or count of equivalent paths. Where two fragments meet, a constant is per site, and is to be multiplied by both coverages. The adsorbate's atoms vibrate harmonically on a rigid slab, with imaginary modes and those under 50 cm⁻¹ raised to that, which understates the entropy of what is loosely bound.", "°C": [200, 300, 400], "forward": {"rev-vdW-DF2_zero_point_change_to_the_top_eV": -0.03, "rev-vdW-DF2_prefactor_over_the_top_at_300_°C_per_s": "3.8e+12", "log10_rate_constant_per_s": {"rev-vdW-DF2": [8.2, 9.0, 9.6], "r²SCAN+rVV10": [6.9, 8.3, 9.0], "optB88-vdW": [8.0, 8.9, 9.4], "RPBE": [8.2, 9.0, 9.5], "range": [1.3, 0.7, 0.6], "range_without_RPBE": [1.3, 0.7, 0.6]}}, "backward": {"rev-vdW-DF2_zero_point_change_to_the_top_eV": -0.01, "rev-vdW-DF2_prefactor_over_the_top_at_300_°C_per_s": "3.2e+11", "log10_rate_constant_per_s": {"rev-vdW-DF2": [13.0, 12.7, 12.5], "r²SCAN+rVV10": [13.0, 13.1, 12.9], "optB88-vdW": [12.9, 12.6, 12.4], "RPBE": [10.8, 10.9, 11.0], "range": [2.2, 2.2, 1.9], "range_without_RPBE": [0.1, 0.5, 0.5]}}, "from_the_gas": {"about": "Of an ideal gas that is trapped at every collision, and then either leaves or takes this step, on 15 sites a nm².", "collisions_per_site_and_s_at_10_Pa": [7500.0, 6800.0, 6300.0], "log10_chance_per_collision": {"rev-vdW-DF2": [0.0, 0.0, 0.0], "r²SCAN+rVV10": [0.0, 0.0, 0.0], "optB88-vdW": [0.0, 0.0, 0.0], "RPBE": [-2.6, -3.3, -3.7], "range": [2.6, 3.3, 3.7], "range_without_RPBE": [0.0, 0.0, 0.0]}}}, "in_rev-vdW-DF2": {"apart": {"Al(C2H5)2(CH3O)*": "Al to 2 Al and 1 Ta; C to 1 Al; O to 1 Al", "Al(C2H5)2*": "Al to 4 Al and 1 Ta", "CH3O*": "O to 2 Al"}, "along_the_path": {"before": {"eV_against_the_top_on_the_structures_mesh": -0.24, "parting_Al1–O20_Å": 2.05, "bonded": "Al to 3 Al and 1 Ta; O to 2 Al"}, "top": {"eV_against_the_top_on_the_structures_mesh": 0.0, "parting_Al1–O20_Å": 2.61, "bonded": "Al to 3 Al and 1 Ta; C to 1 Al; O to 2 Al"}, "after": {"eV_against_the_top_on_the_structures_mesh": -0.02, "parting_Al1–O20_Å": 2.76, "bonded": "Al to 3 Al and 1 Ta; C to 1 Al; O to 2 Al"}}, "at_the_top": {"bonds_to_the_slab_Å": {"Al1–Al(s)": [2.74, 2.81, 3.09], "Al1–Ta(s)": [2.76], "C9–Al(s)": [2.54], "O20–Al(s)": [1.94, 1.98]}, "own_bonds_Å": {"Al1–C2": 2.0, "C2–C5": 1.53, "Al1–C9": 2.09, "C9–C12": 1.54, "C16–O20": 1.45}, "bader_charge_e": -1.02, "bader_charges_e": {"Al1": 1.52, "C2": -0.62, "C5": 0.03, "C9": -0.73, "C12": 0.01, "C16": 0.43, "O20": -1.46}, "work_function_eV": {"clean": 4.01, "with_it": 3.71}, "d_band_centre_of_the_bonded_atoms_when_clean_eV": 0.47, "largest_move_of_a_slab_atom_Å": 0.1, "wavenumbers_cm-1": "39i 64 65 76 79 89 98 112 126 134 154 174 199 223 243 266 297 313 356 442 524 570 611 872 898 927 931 936 956 983 1123 1138 1163 1166 1204 1215 1355 1358 1377 1385 1405 1428 1430 1431 1434 1447 1450 2834 2875 2899 2905 2909 2915 2915 2955 2958 2963 2969 2991 3023", "structure_Å": "Al1 0.00 0.00 1.48; C2 -1.34 -0.35 2.92; H3 -0.79 -0.90 3.72; H4 -2.11 -1.06 2.55; C5 -2.04 0.87 3.54; H6 -2.71 0.59 4.37; H7 -2.65 1.40 2.80; H8 -1.32 1.60 3.94; C9 1.48 1.06 2.50; H10 2.03 1.99 2.23; H11 0.84 1.42 3.33; C12 2.52 0.04 3.00; H13 3.18 -0.29 2.18; H14 2.03 -0.87 3.40; H15 3.16 0.44 3.80; C16 0.13 -3.59 2.51; H17 0.19 -4.61 2.08; H18 -0.79 -3.49 3.10; H19 1.01 -3.42 3.16; O20 0.13 -2.61 1.45; Ta(s) 0.07 -0.27 -1.26; Al(s) -1.32 1.93 -0.07; Al(s) -1.27 -2.43 0.07; Al(s) 1.46 1.86 0.09; Al(s) 1.47 -2.43 0.07"}}, "notes": ["No barrier was sought between the gas and its adsorbed state.", "In rev-vdW-DF2, r²SCAN+rVV10, optB88-vdW the top lies below the reactants or the products, so the barrier is only the rise to the higher of those."], "run_times": ["a search for a fragment's poses with the learned potential PET-MAD (104 atoms): 1,001 s on 16 vCPUs (AMD EPYC).", "a search for a step's saddles with the learned potential PET-MAD (104 atoms): 2,666 s on 16 vCPUs (Intel Xeon).", "rev-vdW-DF2 search for a saddle and its ends in our DFT code, with the learned potential PET-MAD choosing the steps (104 atoms): 886 s on 16 vCPUs (Intel Xeon).", "rev-vdW-DF2 relaxation of a slab in our DFT code (84 atoms): 35 s on 16 vCPUs (AMD EPYC).", "rev-vdW-DF2 single point on a slab in our DFT code, with a search for lower electronic states, 3 runs (84 to 104 atoms): 17 to 530 s each on 16 vCPUs (AMD EPYC).", "r²SCAN+rVV10 single point on a slab in our DFT code, with a search for lower electronic states, 2 runs (84 to 104 atoms): 101 to 183 s each on 16 vCPUs (AMD EPYC).", "optB88-vdW single point on a slab in our DFT code, with a search for lower electronic states, 2 runs (84 to 104 atoms): 38 to 77 s each on 16 vCPUs (AMD EPYC).", "RPBE single point on a slab in our DFT code, with a search for lower electronic states, 2 runs (84 to 104 atoms): 43 to 140 s each on 16 vCPUs (AMD EPYC, Intel Xeon).", "searches for saddles and their ends with a learned potential, and not DFT (104 atoms): 10 s on one shared H100.", "rev-vdW-DF2 force constants of an adsorbate by finite differences in our DFT code, 4 runs (104 atoms): 591 to 1,787 s each on 16 vCPUs (AMD EPYC, Intel Xeon)."]}